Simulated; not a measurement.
{"formula": "MgCr2O7", "space_group": "P2_1", "property": "elastic stiffness", "method": {"name": "r²SCAN, from the stresses under small strains with the atoms relaxed, at 0 K", "program": "dft", "known_error": "In our tests of r²SCAN on semiconductors and insulators without moments, the bulk modulus was typically 6% from the measured one (167 crystals), and the shear modulus 4%, mostly too high (57)."}, "notes": ["The remaining notes are on the crystal's structure and ground state.", "In a chromate or an alkali metal's vanadate, the gap in r²SCAN can be too wide, as four were by 15 to 23% in our tests."], "caution": "Some of these results are doubtful; see the notes after them.", "structure": {"cell": {"a": 6.669, "b": 6.744, "c": 6.56, "beta": 103.74}, "sites": [["Mg", "2a", 0.03, 0, 0.1471], ["Cr", "2a", 0.0828, 0.5017, 0.348], ["Cr", "2a", 0.4384, 0.5817, 0.7591], ["O", "2a", 0.0316, 0.6904, 0.1894], ["O", "2a", 0.0477, 0.3064, 0.1996], ["O", "2a", 0.0592, -0.0009, 0.4865], ["O", "2a", 0.2784, 0.498, 0.8899], ["O", "2a", 0.3334, 0.5097, 0.4933], ["O", "2a", 0.3317, 0.9881, 0.1596], ["O", "2a", 0.4433, 0.8135, 0.7668]], "relaxed_in": "r²SCAN", "starting_structure": "a calculated one from the Alexandria database"}, "values": {"bulk_modulus_GPa": null, "shear_modulus_GPa": null, "young_modulus_GPa": null, "poisson_ratio": null, "elastically_stable": null, "elastic_constants_GPa": null, "density_g_per_cm3": 2.78}, "ground_state": {"method": "r²SCAN", "program": "dft", "energy_above_hull_meV_per_atom": 54, "magnetic_order": "none"}, "notes_on_the_results": {"notes": ["A strain of about 1% moves atoms by up to 0.88 Å, and that cell ends about 8 meV per atom below the relaxed crystal. So the crystal is unstable, or only a small barrier keeps it from a lower structure, and there are no reliable elastic constants. Atoms of the site O7, counting that element's sites in the structure's order, move furthest, one of them roughly along c, under the strain ε₁ = −0.1%, ε₃ = +0.1%, ε₄ = +0.1%, ε₅ = −1.5%, ε₆ = −1.5% (x along a and y in the plane of a and b).", "A linear fit to the stresses all the same gives, in GPa, C₁₁ = 125, C₁₂ = 9.9, C₁₃ = 21.0, C₂₂ = 68.6, C₂₃ = 18.1, C₃₃ = 56.6, C₄₄ = −154, C₅₅ = 16.0, C₆₆ = −41.4, C₁₅ = −4.5, C₂₅ = −7.8, C₃₅ = −9.4, C₄₆ = 110 (atoms relaxed under strains of about 1%, x along a and y in the plane of a and b). By those the crystal would be mechanically unstable, but such a fit can't show that it is. These numbers may be far off, and don't count as results.", "That fit includes the lower structure's stress, so its numbers aren't this crystal's.", "The remaining notes are on the crystal's structure and ground state.", "The crystal's relaxation moved far from the starting structure.", "The crystal lies 54 meV per atom above another structure of this formula, one from our own calculations in space group R-3."]}, "run_times": {"this_property": ["r²SCAN relaxation in a fixed cell for the elastic constants, 8 runs (20 atoms, 72 k-points): from 27 s (7 steps) to 78 s (11 steps) on 16 vCPUs (AMD EPYC), summing to 6.8 min."]}}